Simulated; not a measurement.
{"formula": "InP0.111As0.889", "space_group": "F-43m", "property": "random alloy", "of": {"alloy": "InP1-xAsx", "x": 0.889}, "method": {"name": "r²SCAN+rVV10 on a special quasirandom cell of 90 atoms, at 0 K and without the entropy of mixing; the gap is HSE06's without spin–orbit coupling, self-consistent on one k-point, plus what a dense mesh adds in the end members, and with degenerate band edges averaged", "program": "The DFT code, and icet 4.0 for the arrangement", "known_error": "In our tests on 14 alloys of tetrahedral semiconductors, the gap (with spin–orbit coupling, where that was calculated) was on average 0.2 eV narrower than the measured one (mostly at low temperature); outside the nitrides the bowing was on average 0.1 eV off, and usually too small; and six alloys' interaction parameters lay on average 0.03 eV from those fitted to phase diagrams, usually above."}, "notes": ["The distances are means over each shared site's 4 nearest atoms.", "Our list of phases has no other structure of this formula, so none was compared."], "values": {"band_gap_eV": 0.53, "band_gap_with_spin_orbit_eV": 0.43, "gap_type": "direct", "valence_top_at": "Γ", "conduction_bottom_at": "Γ", "bowing_at_this_x_eV": 0.08, "end_members_gaps_in_this_structure_eV": {"InP": 1.42, "InAs": 0.43}, "mixing_energy_meV_per_atom": 1.5, "interaction_parameter_eV_per_shared_site": 0.03, "formation_energy_eV_per_atom": -0.358, "density_g_per_cm3": 5.52, "volume_Å3_per_atom": 27.82, "volume_above_vegards_law_percent": 0.0, "mean_nearest_neighbour_distances_Å": {"In–P": 2.57, "In–As": 2.63}}, "structure": {"cell": {"a": 6.06}, "sites": [["In", "4a", 0, 0, 0], [{"P": 0.111, "As": 0.889}, "4c", 0.25, 0.25, 0.25]], "relaxed_in": "r²SCAN+rVV10", "starting_structure": "one between the relaxed InP and InAs, both begun in the structure of InP, which is a measured one from the Crystallography Open Database"}, "ground_state": {"method": "r²SCAN+rVV10", "program": "dft", "energy_above_hull_meV_per_atom": 1}, "notes_on_the_results": {"notes": ["The gap with spin–orbit coupling is HSE06's, less the 0.10 eV that the coupling takes from r²SCAN+rVV10's gap in this cell.", "The structure is the supercell's average, in InP's symmetry, and the atoms lie up to 0.09 Å from its sites. A learned potential took the relaxation's first steps, and DFT finished it.", "The formation energy is relative to fcc In, grey As and black P (measured enthalpies start from red P or else from white P, which lies higher)."]}, "run_times": {"this_property": ["r²SCAN+rVV10 single point, 8 runs (2 atoms): from 2 s (9×9×9 k-mesh) to 17 s (360 k-points) on 4 vCPUs, summing to 39 s.", "r²SCAN+rVV10 relaxation, 2 runs (2 atoms, 4 steps): 5 s (6×6×6 k-mesh) and 9 s (12×12×12 k-mesh) on 4 vCPUs.", "r²SCAN+rVV10 relaxation (90 atoms, 2×2×2 k-mesh, 4 steps): 25 min on 16 vCPUs (Intel Xeon).", "r²SCAN+rVV10 single point with band energies, 7 runs (2 atoms): from 2 s (6×6×6 k-mesh, bands at 45 k-points) to 9 s (45 k-points, bands at 3 k-points) on 4 vCPUs, summing to 33 s.", "r²SCAN+rVV10 single point with band energies (90 atoms, 1 k-point, bands at 5 k-points): 4.9 min on 16 vCPUs (AMD EPYC).", "The learned potential PET-MAD, first guess at the structure, which DFT may not use (2 atoms): 12 s on 4 vCPUs (AMD EPYC).", "The learned potential PET-MAD, relaxations of the shaken end members, with the choice of their supercell (90 atoms): 77 s on 4 vCPUs (AMD EPYC).", "HSE06 single point with band energies, 4 runs (2 atoms, bands at 3 k-points): from 11 s (7×7×7 k-mesh) to 17 s (45 k-points) on 16 vCPUs, summing to 51 s.", "icet and the learned potential PET-MAD, search for a special quasirandom structure, and its relaxation to start DFT from (90 atoms): 46 s on 4 vCPUs (AMD EPYC).", "r²SCAN+rVV10+SOC single point with band energies, 2 runs (2 atoms, 45 k-points, bands at 3 k-points): 5 to 7 s each on 4 vCPUs (AMD EPYC).", "r²SCAN+rVV10+SOC single point with band energies (90 atoms, 1 k-point, bands at 1 k-point): 23 min on 32 vCPUs (AMD EPYC).", "HSE06 single point with unfolded bands (90 atoms, 1 k-point, bands at 2 k-points): 21 min on 32 vCPUs (AMD EPYC).", "Together these used 32 vCPU-hours.", "Its runs, timed or not, include those on its pure end members."]}}